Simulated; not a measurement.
{"formula": "AcAg2BSe4", "space_group": "I222", "property": "band gap", "method": {"name": "HSE06, without phonons or spin–orbit coupling, but for the values that name the coupling", "program": "dft", "known_error": "In our tests on 80 compounds of Cu or Ag, HSE06 missed the measured gap by 0.35 eV on average, and was usually too narrow."}, "notes": ["The change that spin–orbit coupling makes to the gap is from HSE06 made self-consistent with it.", "Coordinates of k are in the reciprocal axes of the conventional cell."], "values": {"band_gap_eV": 0.88, "gap_type": "direct", "valence_top_at": "zone-boundary point k = (0, 0, 1)", "conduction_bottom_at": "zone-boundary point k = (0, 0, 1)", "least_direct_gap_eV": 0.88, "band_gap_with_spin_orbit_eV": 0.88, "least_direct_gap_with_spin_orbit_eV": 0.88}, "structure": {"cell": {"a": 6.872, "b": 6.948, "c": 7.723}, "sites": [["Ag", "4i", 0, 0, 0.2033], ["Ac", "2b", 0.5, 0, 0], ["B", "2d", 0, 0.5, 0], ["Se", "8k", 0.1799, 0.3259, 0.1482]], "relaxed_in": "r²SCAN", "starting_structure": "a calculated one from the Alexandria database"}, "ground_state": {"method": "r²SCAN", "program": "dft", "energy_above_hull_meV_per_atom": 21, "band_gap_eV": 0.49, "band_gap_with_spin_orbit_eV": 0.49, "magnetic_order": "none"}, "run_times": {"this_property": ["HSE06 single point, 2 runs (8 atoms, 96 k-points): 15 to 44 s each on 16 vCPUs.", "HSE06 single point with band energies (8 atoms, 3×3×3 k-mesh, bands at 1 k-point): 23 s on 16 vCPUs (Intel Xeon).", "HSE06+SOC single point with band energies (8 atoms, 3×3×3 k-mesh, bands at 1 k-point): 4.4 min on 32 vCPUs (Intel Xeon).", "Together these used 2.7 vCPU-hours."]}}